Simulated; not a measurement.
{"formula": "CrB", "space_group": "Cmcm", "property": "relaxed structure and ground state", "method": {"name": "PBEsol", "program": "VASP 6.6.1", "in_general": "The crystal is relaxed with density functional theory in VASP, a plane-wave PAW code, using PBEsol, a GGA functional, with spin. DFT starts from a learned potential's guess (PET-MAD or PET-OMat) where that lies near the starting structure, and from the starting structure too where the guess goes far. A few collinear magnetic orders are tried wherever a moment survives, and the relaxation keeps the starting symmetry unless such an order lowers it. All this is at 0 K, for perfectly ordered crystals, without zero-point energy, spin–orbit coupling, a Hubbard U or long-range dispersion forces. VASP gives the energies, forces and stresses, and our own optimiser moves the atoms and the cell, with the stress corrected for the finite cutoff."}, "structure": {"cell": {"a": 2.895, "b": 7.775, "c": 2.894}, "sites": [["Cr", "4c", 0, 0.1456, 0.25], ["B", "4c", 0, 0.4348, 0.25]], "relaxed_in": "PBEsol", "starting_structure": "a measured one from the Crystallography Open Database", "before_relaxation": {"space_group": "Cmcm", "cell": {"a": 2.969, "b": 7.858, "c": 2.932}, "sites": [["Cr", "4c", 0, 0.1445, 0.25], ["B", "4c", 0, 0.435, 0.25]]}}, "values": {"volume_Å3_per_atom": 8.14, "density_g_per_cm3": 6.4, "formation_energy_eV_per_atom": -0.576, "band_gap_eV": 0.0, "magnetic_order": "none"}, "measured": ["Measured at an unlisted temperature: a = 2.969 Å, b = 7.858 Å and c = 2.932 Å (Wyckoff, Crystal Structures, volume 1, 1963; COD 9008948). The relaxed volume is 4.8% smaller. In the measured cell, the relaxed fractional coordinates put every atom within 0.01 Å of its measured place."], "notes_on_the_results": {"notes": ["Relaxed CrB: space group Cmcm, 4 atoms in the primitive cell, 8.14 Å³ per atom, 6.40 g/cm³", "Neighbours: Cr has 7 B (4 at 2.14, 2 at 2.19 and 1 at 2.25 Å) and 10 Cr (4 at 2.61, 2 at 2.69 and 4 at 2.89 Å). B has 2 B at 1.77 Å (110° apart) and 7 Cr (4 at 2.14, 2 at 2.19 and 1 at 2.25 Å).", "Formation energy: −0.576 eV per atom, from bcc Cr (space group Im-3m) and α-rhombohedral B (space group R-3m).", "Magnetism: no moments. No lower state came from starting with parallel or opposed spins.", "Band gap (PBEsol): none, so it is a metal. The density of states at the Fermi level, averaged over about 0.1 eV, is 0.67 per eV per atom."]}, "run_times": {"this_calculation": ["VASP, PBEsol single point, 19 runs (light settings): from 9 s (4 atoms, 756 k-points) to 2.2 min (8 atoms, 378 k-points, spin-polarised) on 16 vCPUs, summing to 15 min.", "The learned potential PET-OMat, finite-difference Hessian to precondition DFT's relaxation, 2 runs (4 atoms): 8 to 9 s each on 4 vCPUs (Intel Xeon).", "VASP, PBEsol relaxation, 2 runs (4 atoms, 3 steps): 37 s (576 k-points) and 63 s (3,600 k-points) on 16 vCPUs.", "VASP, PBEsol single point with band energies (4 atoms, 1,350 k-points, bands at 550 k-points): 35 s on 16 vCPUs (AMD EPYC).", "Together these used 4.7 vCPU-hours."]}}